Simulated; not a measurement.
{"formula": "Ni2V2O7", "space_group": "P2_1/c", "property": "effective masses", "method": {"name": "r²SCAN+U without spin–orbit coupling or phonons, as the bare bands' conductivity masses, averaged over each edge's carriers at 300 K", "program": "The DFT code and BoltzTraP2 26.3.1"}, "notes": ["A carrier's mass is the harmonic mean over directions.", "The distance to the next band is the least at one k-point, among the states within 0.1 eV of the edge.", "The moments are held in their order, which a real crystal may have lost at 300 K. Another order, even of nearly the same energy, can halve or double a heavy mass.", "These masses can depend strongly on the U, and with the same U two codes differed by a quarter in one of our tests. Real carriers in such a crystal may hop as small polarons, which are left out.", "Coordinates of k are in the reciprocal axes of the conventional cell.", "The remaining notes are on the crystal's structure and ground state.", "In our tests on oxides of divalent Mn or Ni, the gap in r²SCAN with a U was mostly too narrow, by up to 1.8 eV.", "r²SCAN+U can choose the wrong magnetic order, or give one to a crystal that really has none."], "caution": "Some of these results are doubtful; see the notes after them.", "values": {"electron_mass_mₑ": 7.5, "electron_masses_by_direction_mₑ": {"at 4° from the normal to the ab plane": 4.1, "along b": 11, "at 4° from a": 16}, "electron_density_of_states_mass_mₑ": 7.0, "effective_density_of_conduction_states_at_300_K_per_cm3": 4.7e+20, "conduction_bottom_at": "zone-boundary point k = (0, 0, 0.5)", "distance_to_the_next_conduction_band_of_its_spin_eV": 0.0, "hole_mass_mₑ": 6.9, "hole_masses_by_direction_mₑ": {"at 3° from a": 3.8, "along b": 7.8, "at 3° from the normal to the ab plane": 25}, "hole_density_of_states_mass_mₑ": 6.1, "effective_density_of_valence_states_at_300_K_per_cm3": 3.7e+20, "valence_top_at": "zone-boundary point k = (0, 0, 0.5)", "distance_to_the_next_valence_band_of_its_spin_eV": 0.0}, "structure": {"cell": {"a": 6.533, "b": 8.295, "c": 9.36, "beta": 99.97}, "sites": [["Ni", "4e", 0.1464, 0.1215, 0.4633], ["Ni", "4e", 0.3035, 0.1127, 0.1792], ["V", "4e", 0.1942, 0.0191, 0.8128], ["V", "4e", 0.3621, 0.7404, 0.0314], ["O", "4e", 0.0282, 0.0836, 0.2477], ["O", "4e", 0.1466, 0.6206, 0.9932], ["O", "4e", 0.1692, 0.1308, 0.9599], ["O", "4e", 0.2558, 0.1416, 0.6813], ["O", "4e", 0.3207, 0.6257, 0.6519], ["O", "4e", 0.3962, 0.6305, 0.3762], ["O", "4e", 0.4272, 0.1261, 0.3949]], "relaxed_in": "r²SCAN+U (U = 2.4 eV on Ni and 1 eV on V)", "starting_structure": "a measured one from the Crystallography Open Database"}, "ground_state": {"method": "r²SCAN+U", "program": "dft", "energy_above_hull_meV_per_atom": 0, "magnetic_order": "antiferromagnetic", "kind_of_order_is_decided_in_this_method": false}, "notes_on_the_results": {"notes": ["The remaining notes are on the crystal's structure and ground state.", "The magnetic order is undecided, since the lowest states are too close to rank with confidence."], "on_the_method": {"known_error": "We have no test on magnets or on bands as narrow as its electrons' and holes', whose masses depend strongly on the functional and the U, and whose real carriers often hop as small polarons."}}, "run_times": {"this_property": ["r²SCAN+U single point with band energies, 8 runs (44 atoms, 72 k-points, spin-polarised): from 3.3 min (bands at 40 k-points) to 17 min (bands at 160 k-points) on 16 vCPUs, summing to 71 min.", "BoltzTraP2, band interpolation and Boltzmann transport (44 atoms, 40 bands, 322 irreducible k-points): 10 s on 4 vCPUs (AMD EPYC).", "Together these used 19 vCPU-hours."]}}